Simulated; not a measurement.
{"material": "amorphous SiO₂/largely crystalline HfO₂ with an oxide layer of 50% Gd and 50% Ta", "family": "dipole layers between amorphous silica and largely crystalline hafnia", "design": {"dopant": "Gd", "codopant": "Ta", "share": 50}, "added_cations_1e14_per_cm2": {"Gd": 3.63, "Ta": 3.63}, "method": "Learned potentials made this structure. NEP89 quenched the two films, and PET-MAD relaxed them, and then, with every mass set to 25 u, melted the middle of the stack at 5000 K, held it at 3200 K for 4.5 ps, cooled it to 1400 K in 9 ps and then to 100 K, and relaxed it. r²SCAN in VASP at 420 eV (PAW, Γ point, dipole correction) then relaxed it for up to 12 steps, towards 0.12 eV/Å. Atoms tagged 0 stayed where the potentials put them, and those tagged 2 moved as one body. A threshold shift is the vacuum step of a blank, which is the same stack with a layer of HfO₂, less this stack's. The learned potential is poor for open 4f shells, so it melted Y in place of Gd, and only the DFT relaxation tells the two apart. There Gd is trivalent, with its 4f electrons held in the core, so their levels are left out of the gap. Our DFT code has no PAW file of Eu, Gd or Yb with 4f in the core, so VASP calculated these cells. The undoped ones are our DFT code's.", "check_against_measurements": "This method missed its check: for six elements, differences between mean shifts were 0.32 V off, where 0.25 was allowed and predicting no change gives 0.44. That supports a large change's direction, and not its size. The other quantities are unchecked. Measured with Gd alone, in other stacks: about −0.35 V from a cap of unknown dose, though +0.11 V without the gate's silicon overlayer (Caraveo-Frescas et al., Applied Physics Letters, 2012).", "limits": "There is no silicon channel, gate metal or fixed charge, and the layer was put at the interface by hand. The potentials have no explicit long-range electrostatics. PET-MAD's energies favour large dipoles more than r²SCAN's do, so it probably exaggerates differences between layers. The slab's free faces can set its gap. The melt's height is fixed by an assumed volume for each oxide, which the added thickness mostly repeats.", "note": "This is one small glass. Its step scatters from glass to glass by 0.6 to 1.2 V, depending on the layer, so only the mean of many is a prediction. A state's shares are of its weight inside VASP's PAW spheres, and another division would give other shares.", "zero_of_the_shifts": "The blank only adds HfO₂ to HfO₂, which should shift nothing, yet its vacuum step lies 0.26 ± 0.05 V from that of the stack with no layer, for an unknown cause. So the zero of these shifts is unsure by about that much, and those from the blank were mostly more negative than the measured ones. This layer's mean shift is negative from the blank and positive from the stack with no layer, so the calculation doesn't show which way it moves a threshold.", "threshold_shift_of_all_cells_V": {"mean": -0.164, "standard_error": 0.07, "cells": 128, "mean_from_the_stack_with_no_layer": 0.1}, "r2SCAN": {"vacuum_step_hafnia_less_silica_eV": -1.046, "slab_gap_eV": 3.772, "highest_filled_state_shares": {"O": 0.92, "Si": 0.0, "Hf": 0.07, "Ta": 0.0, "Gd": 0.0}, "lowest_empty_state_shares": {"O": 0.15, "Si": 0.01, "Hf": 0.03, "Ta": 0.65, "Gd": 0.17}, "threshold_shift_V": -0.816, "largest_force_left_eV_per_angstrom": 0.31, "dopants": {"Gd": {"effective_coordination_number": 5.07, "oxygen_bond_angstrom": 2.284, "share_of_its_oxygens_on_Si": 0.39, "share_of_its_oxygens_on_Hf": 0.28}, "Ta": {"effective_coordination_number": 5.27, "oxygen_bond_angstrom": 1.963, "share_of_its_oxygens_on_Si": 0.32, "share_of_its_oxygens_on_Hf": 0.32}}, "Si_O_Si_bridges": 42, "oxygens_on_one_Si": 12, "O_O_bonds": 0}, "structure_from_the_learned_potentials": {"cell_angstrom": [10.5, 10.5, 29.0], "elements": "O O O O Si O Si O O O O O Si O O Si Si Si O Si Si O O O Si O Si O O Si O O O Si O O O O O Si Si O O Si O O O O O Si Si O O O O O O Si Si O Si O O O Si Si O O Si O O Si O Hf Hf O O O O O O O O O O O O Hf O O Hf Hf O O O Hf Hf O O Hf O Hf Hf O Hf Hf Hf Hf O O Hf O Hf O O O O O O O O O O Hf O O O O Hf Hf Hf Hf O O O O Hf O Hf O O Hf O O O Ta O O O O O O O Ta Ta Gd O O Gd O O Gd O Ta Gd O O O", "tags": "010011110010000101000110111100010010000011101100100010111111000110101101212112222211122112221222111211121121112222121111211121222112122222212111111111111111111111111111", "positions_angstrom": [[7.958, 3.794, 7.425], [6.287, 8.622, 9.759], [5.118, 6.359, 5.125], [9.864, 5.05, 5.874], [2.846, 9.846, 9.241], [0.761, 2.921, 9.574], [4.068, 3.376, 10.572], [5.096, 2.071, 10.681], [9.252, 0.925, 7.577], [0.346, 1.408, 5.444], [7.637, 2.362, 14.614], [6.62, 9.999, 7.439], [1.799, 3.466, 8.388], [5.679, 4.941, 7.214], [5.818, 0.955, 5.266], [0.157, 4.156, 14.252], [1.825, 1.175, 6.121], [7.026, 7.721, 10.865], [1.164, 7.209, 6.332], [4.845, 2.131, 5.817], [5.746, 4.946, 5.581], [6.717, 3.425, 9.456], [7.51, 2.478, 11.833], [1.703, 10.051, 6.127], [0.856, 1.41, 10.235], [5.792, 6.953, 11.61], [8.926, 5.121, 16.4], [9.39, 3.576, 16.409], [5.318, 7.782, 7.455], [0.31, 5.913, 6.906], [3.46, 8.271, 5.78], [9.917, 5.462, 15.045], [8.858, 8.914, 8.606], [5.643, 9.071, 8.388], [2.685, 9.124, 10.69], [2.117, 8.838, 8.206], [7.311, 4.863, 5.117], [4.976, 3.59, 5.065], [1.847, 2.175, 7.409], [2.095, 8.552, 6.607], [9.52, 7.516, 9.235], [1.309, 8.228, 12.538], [7.513, 0.839, 9.689], [9.296, 1.217, 5.947], [1.334, 3.313, 15.001], [3.24, 3.573, 9.167], [4.357, 10.012, 8.706], [9.771, 6.56, 7.932], [2.98, 6.642, 11.136], [6.4, 3.652, 7.898], [5.002, 7.804, 5.855], [8.697, 2.614, 5.371], [0.452, 7.55, 10.117], [8.28, 0.032, 5.398], [10.078, 0.435, 9.919], [7.753, 8.701, 11.93], [4.212, 5.57, 13.26], [8.841, 0.11, 8.926], [6.75, 2.118, 10.428], [4.848, 4.79, 10.757], [6.719, 10.214, 5.802], [3.318, 1.574, 5.543], [5.481, 2.404, 7.327], [1.127, 1.302, 11.798], [1.796, 7.788, 11.069], [8.514, 4.124, 5.929], [2.166, 0.762, 9.462], [6.064, 8.851, 5.177], [8.387, 2.17, 13.186], [9.646, 3.271, 13.345], [1.253, 4.799, 7.639], [4.425, 6.038, 11.691], [6.088, 2.393, 22.111], [8.407, 9.304, 19.693], [7.553, 2.391, 23.504], [9.71, 9.354, 18.103], [7.465, 4.095, 19.78], [0.835, 5.894, 22.114], [0.836, 9.398, 22.111], [0.838, 2.396, 22.121], [8.811, 9.406, 21.913], [3.599, 7.647, 23.87], [6.98, 9.395, 18.189], [7.361, 7.376, 19.572], [4.603, 4.155, 20.337], [6.405, 4.139, 23.933], [3.562, 9.408, 21.915], [0.624, 0.724, 18.663], [4.596, 2.25, 18.199], [3.598, 4.145, 23.881], [4.975, 7.642, 22.405], [7.558, 5.89, 23.503], [7.354, 1.848, 17.876], [1.16, 7.646, 23.923], [8.814, 2.394, 21.922], [4.969, 0.644, 22.403], [8.507, 1.77, 16.312], [5.099, 7.904, 16.371], [9.466, 5.644, 17.898], [10.219, 0.646, 22.406], [4.675, 0.693, 20.281], [5.623, 7.775, 18.457], [3.132, 9.46, 19.889], [6.411, 7.641, 23.929], [3.416, 5.817, 19.734], [5.788, 0.569, 18.508], [7.558, 9.395, 23.5], [3.442, 2.488, 19.823], [9.868, 0.445, 20.233], [1.699, 9.473, 18.322], [2.308, 5.894, 23.5], [6.085, 9.393, 22.115], [2.306, 2.395, 23.508], [8.845, 4.145, 23.877], [10.084, 4.413, 20.264], [1.154, 0.643, 23.932], [2.136, 0.794, 20.037], [1.913, 2.418, 18.002], [2.207, 7.611, 19.959], [8.293, 10.26, 15.657], [8.845, 0.643, 23.878], [1.663, 5.848, 18.206], [9.362, 8.397, 14.428], [8.504, 5.735, 19.851], [6.402, 0.644, 23.929], [3.111, 3.373, 11.89], [3.596, 0.646, 23.877], [1.157, 4.147, 23.935], [10.223, 7.646, 22.401], [8.303, 2.303, 19.846], [0.736, 7.657, 18.542], [10.222, 4.143, 22.409], [4.692, 7.641, 20.278], [8.812, 5.896, 21.917], [8.85, 7.647, 23.87], [3.565, 5.891, 21.917], [2.306, 9.398, 23.498], [3.562, 2.398, 21.923], [4.97, 4.14, 22.408], [0.997, 9.797, 14.856], [6.086, 5.889, 22.118], [0.703, 4.086, 18.603], [4.447, 9.449, 18.436], [7.291, 0.562, 20.052], [6.266, 10.483, 13.858], [2.932, 3.779, 13.761], [7.414, 5.523, 16.115], [4.0, 4.116, 15.326], [3.699, 9.257, 14.16], [5.02, 0.422, 16.344], [9.896, 7.6, 20.119], [2.158, 4.098, 19.953], [3.188, 1.905, 14.084], [5.214, 9.447, 15.125], [7.856, 9.456, 13.663], [2.121, 10.491, 13.129], [1.284, 5.089, 13.422], [10.38, 0.859, 16.632], [0.735, 7.239, 14.331], [4.647, 6.035, 18.171], [8.284, 6.922, 10.165], [3.482, 2.15, 16.351], [6.57, 8.085, 14.399], [10.069, 9.504, 16.037], [5.507, 6.056, 15.308], [8.834, 0.596, 13.106], [9.891, 2.43, 18.666], [0.426, 7.775, 16.466]]}, "structure_after_r2SCAN": {"cell_angstrom": [10.5, 10.5, 29.0], "elements": "O O O O Si O Si O O O O O Si O O Si Si Si O Si Si O O O Si O Si O O Si O O O Si O O O O O Si Si O O Si O O O O O Si Si O O O O O O Si Si O Si O O O Si Si O O Si O O Si O Hf Hf O O O O O O O O O O O O Hf O O Hf Hf O O O Hf Hf O O Hf O Hf Hf O Hf Hf Hf Hf O O Hf O Hf O O O O O O O O O O Hf O O O O Hf Hf Hf Hf O O O O Hf O Hf O O Hf O O O Ta O O O O O O O Ta Ta Gd O O Gd O O Gd O Ta Gd O O O", "tags": "010011110010000101000110111100010010000011101100100010111111000110101101212112222211122112221222111211121121112222121111211121222112122222212111111111111111111111111111", "positions_angstrom": [[7.958, 3.794, 7.425], [6.247, 8.588, 9.757], [5.118, 6.359, 5.125], [9.864, 5.05, 5.874], [2.843, 9.833, 9.264], [0.768, 2.921, 9.57], [4.042, 3.262, 10.488], [5.046, 1.957, 10.542], [9.252, 0.925, 7.577], [0.346, 1.408, 5.444], [7.456, 2.188, 14.636], [6.62, 9.999, 7.439], [1.799, 3.466, 8.388], [5.679, 4.941, 7.214], [5.818, 0.955, 5.266], [-0.071, 3.947, 14.201], [1.825, 1.175, 6.121], [6.94, 7.62, 10.83], [1.164, 7.209, 6.332], [4.845, 2.131, 5.817], [5.746, 4.946, 5.581], [6.723, 3.381, 9.45], [7.335, 2.348, 11.844], [1.703, 10.051, 6.127], [0.831, 1.413, 10.238], [5.695, 6.833, 11.534], [8.601, 4.925, 16.271], [9.155, 3.407, 16.459], [5.318, 7.782, 7.455], [0.31, 5.913, 6.906], [3.46, 8.271, 5.78], [9.671, 5.241, 14.976], [8.858, 8.914, 8.606], [5.643, 9.071, 8.388], [2.597, 9.069, 10.694], [2.117, 8.838, 8.206], [7.311, 4.863, 5.117], [4.976, 3.59, 5.065], [1.847, 2.175, 7.409], [2.095, 8.552, 6.607], [9.464, 7.493, 9.216], [1.15, 8.023, 12.453], [7.504, 0.79, 9.659], [9.296, 1.217, 5.947], [1.066, 3.058, 14.952], [3.259, 3.558, 9.087], [4.357, 10.012, 8.706], [9.771, 6.56, 7.932], [2.92, 6.546, 11.011], [6.4, 3.652, 7.898], [5.002, 7.804, 5.855], [8.697, 2.614, 5.371], [0.405, 7.494, 10.044], [8.28, 0.032, 5.398], [10.089, 0.412, 9.881], [7.624, 8.57, 11.926], [4.029, 5.406, 13.153], [8.837, 0.094, 8.913], [6.698, 2.041, 10.38], [4.814, 4.666, 10.722], [6.719, 10.214, 5.802], [3.318, 1.574, 5.543], [5.481, 2.404, 7.327], [0.966, 1.327, 11.819], [1.733, 7.685, 10.996], [8.514, 4.124, 5.929], [2.182, 0.759, 9.527], [6.064, 8.851, 5.177], [8.184, 1.994, 13.194], [9.422, 3.097, 13.288], [1.253, 4.799, 7.639], [4.335, 5.918, 11.616], [5.315, 2.039, 21.934], [7.724, 8.994, 19.53], [6.78, 2.037, 23.327], [9.068, 9.03, 17.967], [6.773, 3.794, 19.512], [0.062, 5.54, 21.938], [0.063, 9.044, 21.934], [0.065, 2.043, 21.944], [8.038, 9.053, 21.737], [2.826, 7.293, 23.693], [6.318, 9.078, 18.044], [6.661, 7.048, 19.409], [3.882, 3.814, 20.16], [5.632, 3.785, 23.756], [2.789, 9.054, 21.738], [0.008, 0.376, 18.618], [3.964, 1.935, 18.087], [2.825, 3.791, 23.704], [4.202, 7.288, 22.228], [6.785, 5.536, 23.326], [6.746, 1.512, 17.687], [0.388, 7.292, 23.746], [8.041, 2.04, 21.745], [4.196, 0.29, 22.226], [8.194, 1.554, 16.371], [4.647, 7.62, 16.216], [8.923, 5.536, 17.804], [9.446, 0.293, 22.229], [3.971, 0.336, 20.112], [4.941, 7.473, 18.319], [2.467, 9.098, 19.719], [5.638, 7.288, 23.752], [2.714, 5.463, 19.558], [5.134, 0.257, 18.352], [6.785, 9.041, 23.323], [2.735, 2.147, 19.677], [9.152, 0.114, 20.096], [1.01, 9.127, 18.224], [1.535, 5.54, 23.323], [5.312, 9.039, 21.938], [1.533, 2.041, 23.332], [8.072, 3.792, 23.7], [9.312, 3.981, 20.078], [0.381, 0.29, 23.756], [1.464, 0.429, 19.956], [1.27, 2.09, 17.971], [1.509, 7.248, 19.807], [7.962, 10.071, 15.612], [8.072, 0.289, 23.702], [1.033, 5.458, 18.088], [9.105, 8.218, 14.342], [7.801, 5.424, 19.69], [5.629, 0.29, 23.752], [3.038, 3.199, 11.758], [2.823, 0.293, 23.7], [0.384, 3.794, 23.758], [9.45, 7.292, 22.224], [7.607, 2.005, 19.667], [0.046, 7.26, 18.443], [9.449, 3.789, 22.232], [3.967, 7.32, 20.109], [8.039, 5.542, 21.74], [8.077, 7.294, 23.694], [2.792, 5.537, 21.74], [1.534, 9.044, 23.322], [2.79, 2.045, 21.746], [4.197, 3.786, 22.232], [0.776, 9.476, 14.855], [5.313, 5.536, 21.941], [0.024, 3.728, 18.472], [3.776, 9.131, 18.256], [6.602, 0.264, 19.883], [5.94, 10.312, 13.806], [2.683, 3.53, 13.609], [7.096, 5.203, 15.866], [3.681, 3.856, 15.196], [3.433, 8.941, 13.911], [4.442, 0.123, 16.213], [9.175, 7.264, 19.999], [1.443, 3.755, 19.851], [2.876, 1.659, 13.945], [4.852, 9.196, 14.996], [7.561, 9.312, 13.662], [1.807, 10.259, 13.045], [1.074, 4.843, 13.359], [10.056, 0.584, 16.542], [0.533, 7.064, 14.289], [3.977, 5.74, 18.002], [8.217, 6.869, 10.107], [2.857, 1.885, 16.239], [6.328, 7.916, 14.38], [9.73, 9.24, 15.974], [5.123, 5.736, 15.214], [8.617, 0.427, 13.099], [9.176, 2.007, 18.439], [-0.017, 7.467, 16.401]]}, "run_times": ["melt and quench of 2 cells with the learned potential PET-MAD, 64 runs (168 atoms): 2,312 to 5,656 s each on 4 vCPUs (AMD EPYC, Intel Xeon).", "r²SCAN relaxation in VASP, 128 runs (168 atoms): 1,260 to 5,704 s each on 16 vCPUs (AMD EPYC, Intel Xeon).", "HSE06 single point in VASP, 4 runs (168 atoms): 2,047 to 4,325 s each on 16 vCPUs (AMD EPYC)."]}